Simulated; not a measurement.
{"fragment": "cyclo[CH2CH2CH2CH2CH2CH2]", "formula": "C6H12", "face": "Mo₃Si(110)", "about": "Part of a network of reactions for the thermal atomic layer deposition of Mo3Si on itself. The slab was cut from the crystal at rev-vdW-DF2's lattice (a = 4.891 Å), and is 6.7 Å thick, with its lowest 44% of atoms held and Si outermost. In rev-vdW-DF2 it had the lowest surface energy of 15 endings of 5 low-index faces that aren't polar, each in its smallest cell, at chemical potentials midway between those of the film's equilibria with its two neighbouring solids. In rev-vdW-DF2's tests of this slab with Cl, CO and an adatom, a finer k-mesh than the energies' moved an energy of adsorption by up to 0.008 eV (0.5%), a wider cell (where the site was the same) by 0.005 eV (0.3%), and more held layers by 0.05 eV (3.1%), where the percentages are of those energies' mean size.", "method": "Plane-wave PAW DFT. rev-vdW-DF2 made the structures and vibrations, from starts that learned potentials proposed, and r²SCAN+rVV10, optB88-vdW and RPBE are single points on those structures. optB88-vdW is close kin to rev-vdW-DF2, so their agreement shows little, and RPBE has no dispersion, so it binds large fragments too weakly. A star marks what is adsorbed. Each fragment is alone in its cell on a clean face, where a film that grows is crowded and rough. Energies are electronic, with no zero-point energy unless they say so. The slab is Mo48Si24, with its lowest 32 atoms held, in a cell of 1.35 nm² by 25 Å, with a dipole correction. Its k-mesh is 2×2 shifted for structures and 3×3 shifted for energies, which are extrapolated from a Gaussian smearing of 0.2 eV. Each energy had a search for lower electronic states. rev-vdW-DF2's also tested for a magnet, and the other methods have spin only where it found one. Free molecules and solids were relaxed in rev-vdW-DF2 too, in cells and meshes of their own, and each method has one cutoff for them and the slab. Atoms count as bonded within 1.22 times the sum of their covalent radii plus 0.1 Å, and hollows of different stacking aren't told apart. Wavenumbers are with the slab held still, so by the reduced mass the stretch of a bond to one of its atoms is too low, by up to about half where that atom is much the lighter.", "search": "The learned potential PET-MAD relaxed 112 starts, which were made by docking it at random sites. It then tried 96 changes to the lowest. Another learned potential relaxed 144 more starts. DFT relaxed 4 of the proposed structures.", "known_errors": ["Against 9 binding energies of H, O and small molecules on Ru, Rh and Ir, derived from measurements, the mean absolute error was 0.33 eV (29% of the mean size) in rev-vdW-DF2, 0.49 (43%) in r²SCAN+rVV10, 0.33 (29%) in optB88-vdW and 0.29 (25%) in RPBE. In rev-vdW-DF2, all of them were too strong. RPBE's error is mostly that of NH₃ and two alkanes, which it binds too weakly or not at all. In rev-vdW-DF2, 7 differences between them of over 0.2 eV (0.61 on average) were 25% off, and 100% had the right sign. So rev-vdW-DF2 missed our pass mark (0.2 eV and 25%, with differences under 50% off and 85% right in sign). Trends between faces are barely tested. No measured case had a halogen, a precursor or a large ligand, or was on Mo or a compound.", "A random 75 early fragments were searched again, about three times as hard and from another seed. In rev-vdW-DF2 that found a state over 0.1 eV lower (3% of a mean formation energy) in 6 of them, by at most 0.8 eV. The larger ones among them had had about 50 to 65 starts on PET-MAD, where later ones have 112."], "adsorption_energy_eV": {"reaction": "cyclo[CH2CH2CH2CH2CH2CH2](g) → cyclo[CH2CH2CH2CH2CH2CH2]*", "rev-vdW-DF2": -0.53, "r²SCAN+rVV10": -0.56, "optB88-vdW": -0.63, "RPBE": 0.28, "range": "0.91 eV, 182% of their mean size (0.10 eV without RPBE)", "signs": "differ, but only by RPBE's"}, "formation_energy_eV": {"reaction": "6 CH4(g) → cyclo[CH2CH2CH2CH2CH2CH2]* + 6 H2(g)", "rev-vdW-DF2": 3.28, "r²SCAN+rVV10": 3.78, "optB88-vdW": 3.2, "RPBE": 5.0, "range": "1.80 eV, 47% of their mean size (0.58 eV without RPBE)", "signs": "agree"}, "desorption": {"about": "Whole, by detailed balance with an ideal gas, assuming that every collision sticks with no barrier, on 15 sites a nm². It may react sooner. The adsorbate's atoms vibrate harmonically on a rigid slab, with imaginary modes and those under 50 cm⁻¹ raised to that, which understates the entropy of what is loosely bound.", "°C": [200, 300, 400], "rev-vdW-DF2_zero_point_change_on_adsorbing_eV": -0.01, "free_energy_of_adsorption_at_10_Pa_eV": {"rev-vdW-DF2": [0.6, 0.82, 1.05], "r²SCAN+rVV10": [0.57, 0.79, 1.01], "optB88-vdW": [0.5, 0.72, 0.95]}, "log10_rate_constant_per_s": {"rev-vdW-DF2": [10.3, 11.1, 11.7], "r²SCAN+rVV10": [10.0, 10.9, 11.5], "optB88-vdW": [9.3, 10.3, 11.0], "range": [1.0, 0.8, 0.7]}, "unbound_at_this_structure_or_too_weakly_bound_for_a_rate_in": ["RPBE"]}, "in_rev-vdW-DF2": {"bonded": "no bond to the slab", "bonds_to_the_slab_Å": "none, and the nearest contact is 2.37 Å", "own_bonds_Å": {"C1–C4": 1.53, "C4–C7": 1.53, "C7–C10": 1.53, "C10–C13": 1.53, "C1–C16": 1.53, "C13–C16": 1.53}, "bader_charge_e": -0.04, "bader_charges_e": {"C1": 0.04, "C4": 0.04, "C7": 0.04, "C10": 0.04, "C13": 0.05, "C16": 0.04}, "work_function_eV": {"clean": 4.7, "with_it": 4.44}, "largest_move_of_a_slab_atom_Å": 0.04, "wavenumbers_cm-1": "39 43 55 60 85 95 242 245 378 422 427 512 764 772 791 853 853 876 890 1010 1016 1017 1028 1078 1090 1138 1204 1240 1247 1252 1292 1306 1321 1324 1338 1338 1367 1421 1427 1427 1432 1445 2636 2889 2890 2906 2907 2914 2939 2942 2957 2958 2960 2966", "structure_Å": "C1 0.00 0.00 3.47; H2 -0.10 -0.23 4.54; H3 0.44 -0.90 3.00; C4 -1.39 0.27 2.89; H5 -2.05 -0.60 3.02; H6 -1.28 0.41 1.78; C7 -2.01 1.54 3.46; H8 -2.21 1.38 4.54; H9 -2.99 1.73 2.99; C10 -1.09 2.75 3.29; H11 -1.53 3.65 3.74; H12 -0.99 2.96 2.20; C13 0.30 2.48 3.87; H14 0.96 3.34 3.69; H15 0.22 2.37 4.97; C16 0.92 1.21 3.29; H17 1.91 1.01 3.74; H18 1.11 1.36 2.20"}, "run_times": ["a search for a fragment's poses with the learned potential PET-MAD (90 atoms): 812 s on 16 vCPUs (Intel Xeon).", "relaxations with a learned potential, and not DFT (90 atoms): 18 s on one shared H100.", "rev-vdW-DF2 relaxation of a slab, 5 runs (72 to 90 atoms): 31 to 370 s each on 16 vCPUs (AMD EPYC).", "rev-vdW-DF2 single point on a slab, with a search for lower electronic states, 3 runs (72 to 90 atoms): 15 to 248 s each on 16 vCPUs (AMD EPYC).", "r²SCAN+rVV10 single point on a slab, with a search for lower electronic states, 2 runs (72 to 90 atoms): 108 to 527 s each on 16 vCPUs (AMD EPYC, Intel Xeon).", "optB88-vdW single point on a slab, with a search for lower electronic states, 2 runs (72 to 90 atoms): 43 to 50 s each on 16 vCPUs (AMD EPYC).", "RPBE single point on a slab, with a search for lower electronic states, 2 runs (72 to 90 atoms): 35 to 37 s each on 16 vCPUs (AMD EPYC).", "rev-vdW-DF2 force constants of an adsorbate by finite differences in the DFT code, 3 runs (90 atoms): 550 to 2,311 s each on 16 vCPUs (AMD EPYC, Intel Xeon)."]}